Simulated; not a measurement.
{"formula": "NaMg4Bi3", "space_group": "R-3m", "property": "refractive index and optical absorption", "method": {"name": "r²SCAN+rVV10 by independent particles, moved to HSE06's gap, without excitons, local fields, phonons or spin–orbit coupling", "program": "dft", "known_error": "In our test on PbTe, whose gap spin–orbit coupling nearly closes, this method falsely made it a solar cell of 28% efficiency."}, "notes": ["If p, d or f levels of Bi form a band edge, spin–orbit coupling mixes them, which can shrink the spread between polarisations.", "The onsets share the error of HSE06's gap. In our tests on 56 compounds of Tl, Pb or Bi, HSE06 without spin–orbit coupling missed the measured gap by 0.5 eV on average, and was usually too wide.", "The remaining notes are on the crystal's structure and ground state.", "Without spin–orbit coupling, the gap in r²SCAN+rVV10 of a compound of Pb, Bi or Po can be far wider than the real one, as it is in PbTe and Bi₂Te₃.", "With spin–orbit coupling a gap in r²SCAN+rVV10 is usually too narrow, so it needn't be nearer the real one than the gap without."], "caution": "Some of these results are doubtful; see the notes after them.", "structure": {"cell": {"a": 4.786, "c": 35.585}, "sites": [["Na", "3a", 0, 0, 0], ["Mg", "6c", 0, 0, 0.2011], ["Mg", "6c", 0, 0, 0.4081], ["Bi", "3b", 0, 0, 0.5], ["Bi", "6c", 0, 0, 0.2804]], "relaxed_in": "r²SCAN+rVV10", "starting_structure": "a guess, made by putting other elements into another crystal's structure, and relaxing or resizing it with learned potentials"}, "values": {"refractive_index_at_long_wavelengths": 3.44, "electronic_permittivity": 11.9, "refractive_index_at_589_nm": 4.14, "refractive_index_at_589_nm_by_polarisation": {"across c": 4.07, "along c": 4.26}, "birefringence_at_long_wavelengths": 0.135, "birefringence_at_589_nm": 0.192, "abbe_number": null, "onset_of_direct_absorption_at_1_per_μm_eV": 1.2, "onset_above_band_gap_eV": 0.71, "onset_of_direct_absorption_at_10_per_μm_eV": 1.85, "direct_absorption_at_589_nm_per_μm": 16, "efficiency_of_an_ideal_solar_cell_0.5_μm_thick_by_direct_absorption_percent": 11.2}, "ground_state": {"method": "r²SCAN+rVV10", "program": "dft", "energy_above_hull_meV_per_atom": 0, "magnetic_order": "none"}, "notes_on_the_results": {"notes": ["Spin–orbit coupling takes much of HSE06's gap, so this spectrum, which lacks it, may be far from the real one.", "Every transition is moved up by 0.05 eV, which makes the least direct gap 0.50 eV, as in HSE06. That is also its band gap.", "The transition across r²SCAN+rVV10's least direct gap, at Γ, is allowed: its Kane energy 2|p|²/m is 2.92 eV, as a mean over polarisations (4.4 across c and 0.00 along c). That is summed over the 2 transitions within about 0.03 eV of the lowest. Another strong transition lies only 0.12 eV higher, and isn't counted.", "Direct absorption that is under 1 per μm, but can still matter in a thick piece, begins at the least direct gap of 0.50 eV.", "Some polarisation reaches 1 per μm at 0.80 eV, and at 1.22 eV all of them do, a spread of 0.42 eV. By axis, it is first reached at 1.22 eV across c and 0.80 eV along c.", "Up to 7 eV, the mean ε₂, smoothed by 0.1 eV, has a peak of 27 at 3.2 eV.", "Light of 589 nm lies above the direct gap, so the index there is the real part of a complex one, which we haven't tested and which can change fast with the wavelength. The mean index rises by 0.3501 from 656 to 486 nm, for an Abbe number of 9.0, which doesn't count, since the crystal absorbs at or near those wavelengths.", "Sunlight (AM1.5G) offers 66.8 mA/cm² above the band gap of 0.50 eV, of which a film 500 nm thick on a mirror, with no reflection at its front, absorbs 52.1. With only the radiative loss of a perfect absorber with that gap, a film's efficiency would be 11.2%.", "Spin–orbit coupling, which is left out, leaves little or no band gap, and may move the onsets too. A solar cell's efficiency could be far from this one."]}, "run_times": {"this_property": ["HSE06 single point with band energies (8 atoms, 100 k-points, bands at 3 k-points): 19 s on 16 vCPUs (Intel Xeon).", "r²SCAN+rVV10 single point with independent-particle optics (8 atoms, 169 k-points, 89 bands, k·p interpolation between the k-points): 42 s on 4 vCPUs (Intel Xeon).", "r²SCAN+rVV10 single point with independent-particle optics (8 atoms, 169 k-points, 1 k-point for the optics, 11 empty bands): 23 s on 4 vCPUs (Intel Xeon).", "Together these used 9.4 vCPU-minutes."]}}